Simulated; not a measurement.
{"formula": "RbCuPdF5", "space_group": "Imma", "property": "surface energy and work function", "of": {"face": "(1 1 0)", "terminations": ["RbF, with 2 F at 0.28 Å beneath it as cut", "2 F, with CuPd at 0.91 Å beneath it as cut"]}, "method": {"name": "r²SCAN on a slab", "program": "dft", "known_error": "In our r²SCAN tests on four faces of Fe and Ni, work functions were 0.25 to 1.0 eV too low, and Fe's mean surface energy matched measurement; other magnets' are untested."}, "notes": ["The slab was started in the crystal's magnetic order, and no other was tried at the face.", "The surface stress is rough: in our test on one face of a metal, it went from 0.8 to 1.9 N/m with the mesh and the thickness.", "The moments are sizes, for each element's outermost atoms, however deep those lie. Each is within a sphere whose radius is about 0.4 of its atom's shortest bond, so a change in that bond at the face changes the value by that alone.", "The cut breaks 15.3 Rb–F (2.79 to 3.16 Å) and 5.7 Cu–F (1.91 to 2.07 Å) bonds per nm², for the two new faces together.", "The slab's two sides differ, so its energy and stress are their means, and any pair of numbers is in the order of the terminations.", "The slab is bare and stoichiometric. A learned potential (PET-OMat) chose its cut and starting positions, from which r²SCAN relaxed it, with its middle held. A reconstruction may have been missed, and no other thickness was tried.", "The remaining notes are on the crystal's structure and ground state.", "r²SCAN can choose the wrong magnetic order, or give one to a crystal that really has none."], "caution": "Some of these results are doubtful; see the notes after them.", "values": {"mean_surface_energy_J_per_m2": 0.42, "work_function_eV": null, "mean_tensile_surface_stress_averaged_over_directions_N_per_m": 0.1, "outer_atoms_move_out_from_slab_middle_A": [{"F": -0.23, "Rb": -0.19}, {"F": {"least": -0.33, "greatest": -0.11}}], "moment_within_spheres_of_topmost_atoms_μB": [{"Cu": 0.72}, {"Cu": 0.64}], "their_moment_within_spheres_in_the_crystal_μB": [{"Cu": 0.75}, {"Cu": 0.75}]}, "structure": {"cell": {"a": 6.301, "b": 7.245, "c": 10.88}, "sites": [["Rb", "4e", 0, 0.25, 0.5807], ["Cu", "4a", 0, 0, 0], ["Pd", "4c", 0.25, 0.25, 0.25], ["F", "4e", 0, 0.25, 0.9446], ["F", "16j", 0.2444, 0.0584, 0.1208]], "relaxed_in": "r²SCAN", "starting_structure": "a calculated one from the Materials Cloud three-dimensional crystals database, as copied in the data set Massive Atomic Diversity", "slab": {"atoms": 96, "thickness_A": 14.3, "surface_cell": {"a": 7.26, "b": 14.51, "gamma": 97.1}}}, "ground_state": {"method": "r²SCAN", "program": "dft", "energy_above_hull_meV_per_atom": 16, "magnetic_order": "antiferromagnetic"}, "notes_on_the_results": {"notes": ["The crystal has next to no gap, but the slab has one of 0.28 eV, and its Fermi level is taken at the middle of that. So its levels are unreliable, and aren't given as values.", "Relaxing moves Rb atoms by up to 1.1 Å, so the values are of a face that has rearranged, and may no longer end as it was cut.", "Another cut of this face gives 0.43 J/m², as the mean of its two sides.", "The remaining notes are on the crystal's structure and ground state.", "Without a U, the gap in r²SCAN of a compound with moments on an open d shell can be several times too narrow."]}, "run_times": {"this_property": ["The learned potential PET-OMat, first guess at the structure, which DFT may not use (32 atoms): 11 s on 4 vCPUs (Intel Xeon).", "The learned potential PET-OMat, screening and relaxations of candidate slabs, 4 runs: from 99 s (at most 96 atoms, 1 face) to 7.3 min (at most 96 atoms, 9 faces) on 16 vCPUs (AMD EPYC), summing to 17 min.", "r²SCAN relaxation in a fixed cell, 4 runs (spin-polarised, cell with vacuum): from 2.9 min (32 atoms, 25 k-points, 5 steps) to 20 min (96 atoms, 15 k-points, 6 steps) on 16 vCPUs (Intel Xeon), summing to 51 min.", "r²SCAN single point, 7 runs (spin-polarised): from 97 s (32 atoms, 384 k-points) to 29 min (96 atoms, 32 k-points, cell with vacuum) on 16 vCPUs, summing to 80 min.", "r²SCAN single point with band energies, 3 runs (spin-polarised, cell with vacuum): from 4.0 min (32 atoms, 64 k-points, bands at 20 k-points) to 40 min (96 atoms, 32 k-points, bands at 17 k-points) on 16 vCPUs (Intel Xeon), summing to 68 min.", "Together these used 58 vCPU-hours.", "These runs were for 4 cuts of its faces together."]}}